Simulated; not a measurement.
{"material": "amorphous SiO₂/largely crystalline HfO₂ with an oxide layer of 75% Yb and 25% Ba", "family": "dipole layers between amorphous silica and largely crystalline hafnia", "design": {"dopant": "Ba", "codopant": "Yb", "share": 75}, "added_cations_1e14_per_cm2": {"Ba": 1.81, "Yb": 5.44}, "method": "Learned potentials made this structure. NEP89 quenched the two films, and PET-MAD relaxed them, and then, with every mass set to 25 u, melted the middle of the stack at 5000 K, held it at 3200 K for 4.5 ps, cooled it to 1400 K in 9 ps and then to 100 K, and relaxed it. r²SCAN in VASP at 420 eV (PAW, Γ point, dipole correction) then relaxed it for up to 12 steps, towards 0.12 eV/Å. Atoms tagged 0 stayed where the potentials put them, and those tagged 2 moved as one body. A threshold shift is the vacuum step of a blank, which is the same stack with a layer of HfO₂, less this stack's. The learned potential is poor for open 4f shells, so it melted Lu in place of Yb, and only the DFT relaxation tells the two apart. There Yb is trivalent, with its 4f electrons held in the core, so their levels are left out of the gap. Our DFT code has no PAW file of Eu, Gd or Yb with 4f in the core, so VASP calculated these cells. The undoped ones are our DFT code's.", "check_against_measurements": "This method missed its check: for six elements, differences between mean shifts were 0.32 V off, where 0.25 was allowed and predicting no change gives 0.44. That supports a large change's direction, and not its size. The other quantities are unchecked. No measured shift was compared for Ba. No measured shift was compared for Yb.", "limits": "There is no silicon channel, gate metal or fixed charge, and the layer was put at the interface by hand. The potentials have no explicit long-range electrostatics. PET-MAD's energies favour large dipoles more than r²SCAN's do, so it probably exaggerates differences between layers. The slab's free faces can set its gap. The melt's height is fixed by an assumed volume for each oxide, which the added thickness mostly repeats.", "note": "This is one small glass. Its step scatters from glass to glass by 0.6 to 1.2 V, depending on the layer, so only the mean of many is a prediction. A state's shares are of its weight inside VASP's PAW spheres, and another division would give other shares.", "zero_of_the_shifts": "The blank only adds HfO₂ to HfO₂, which should shift nothing, yet its vacuum step lies 0.26 ± 0.05 V from that of the stack with no layer, for an unknown cause. So the zero of these shifts is unsure by about that much, and those from the blank were mostly more negative than the measured ones.", "threshold_shift_of_all_cells_V": {"mean": -0.688, "standard_error": 0.084, "cells": 128, "mean_from_the_stack_with_no_layer": -0.423}, "r2SCAN": {"vacuum_step_hafnia_less_silica_eV": 0.326, "slab_gap_eV": 3.83, "highest_filled_state_shares": {"O": 0.95, "Si": 0.0, "Hf": 0.05, "Ba": 0.0, "Yb": 0.0}, "lowest_empty_state_shares": {"O": 0.54, "Si": 0.31, "Hf": 0.0, "Ba": 0.01, "Yb": 0.14}, "threshold_shift_V": -2.167, "largest_force_left_eV_per_angstrom": 0.051, "dopants": {"Ba": {"effective_coordination_number": 4.41, "oxygen_bond_angstrom": 2.616, "share_of_its_oxygens_on_Si": 0.33, "share_of_its_oxygens_on_Hf": 0.56}, "Yb": {"effective_coordination_number": 4.94, "oxygen_bond_angstrom": 2.182, "share_of_its_oxygens_on_Si": 0.5, "share_of_its_oxygens_on_Hf": 0.5}}, "Si_O_Si_bridges": 43, "oxygens_on_one_Si": 10, "O_O_bonds": 0}, "structure_from_the_learned_potentials": {"cell_angstrom": [10.5, 10.5, 29.0], "elements": "O Si O Si O O Si Si O Si O Si O O O O Si O O O O Si Si O O O Si O O O O O Si O O O O Si O O O O Si O O Si Si Si O O O Si O O Si O O O O O O Si Si O O O O O Si Si Si Si O Hf O O Hf O O O Hf Hf O O O Hf O Hf O Hf O O Hf O O O O Hf O O O O O Hf Hf O O Hf Hf O O Hf Hf O Hf O O Hf O O O O O O O O Hf O Hf O Hf O O O O O O Hf O O O Hf Hf Hf Ba O O O O Yb O O Yb O Yb O O O O Yb Yb Yb Ba", "tags": "0011100001111100010101111001100101010111011010111111001101100000000000111122222221121211112122221211111121212222222221211112222111221212111121111111111111111111111", "positions_angstrom": [[10.264, 2.8, 5.283], [2.263, 7.018, 6.827], [3.76, 6.339, 12.944], [8.042, 9.998, 14.783], [4.222, 7.322, 10.546], [3.798, 2.827, 8.072], [10.419, 5.594, 7.323], [8.931, 3.667, 5.792], [3.517, 6.931, 5.824], [4.888, 7.034, 12.014], [4.197, 0.831, 9.812], [3.638, 2.425, 9.659], [7.576, 4.079, 11.127], [6.257, 9.861, 10.768], [2.628, 7.058, 8.408], [5.298, 7.05, 7.648], [6.586, 6.3, 8.24], [9.302, 9.027, 14.773], [7.691, 7.498, 8.305], [8.622, 6.474, 10.486], [1.378, 5.684, 6.644], [7.928, 2.33, 13.788], [5.976, 9.867, 12.393], [9.145, 2.446, 9.771], [0.845, 0.226, 10.889], [4.754, 1.205, 6.131], [3.985, 2.627, 6.468], [6.709, 1.739, 9.799], [0.249, 2.556, 12.186], [5.816, 10.239, 8.102], [1.142, 0.468, 5.913], [4.987, 8.538, 12.637], [9.658, 3.0, 8.353], [2.598, 1.384, 12.286], [2.437, 2.69, 5.92], [6.362, 2.343, 14.304], [10.167, 6.987, 8.099], [7.272, 5.627, 10.89], [4.461, 3.21, 10.794], [4.889, 0.487, 12.701], [7.506, 3.908, 5.006], [1.899, 8.516, 10.417], [5.779, 0.417, 9.594], [3.308, 9.922, 7.223], [7.846, 1.826, 12.181], [5.055, 7.336, 6.061], [0.687, 9.516, 9.818], [9.054, 7.44, 9.215], [6.253, 5.68, 9.655], [8.714, 1.009, 14.493], [9.73, 8.781, 9.858], [2.351, 5.474, 12.571], [1.452, 8.335, 6.319], [1.031, 9.946, 8.32], [2.692, 7.096, 10.018], [2.034, 2.439, 10.003], [5.306, 8.948, 5.837], [2.119, 5.895, 10.951], [7.176, 9.69, 13.409], [5.923, 6.235, 5.195], [10.247, 4.506, 8.505], [1.723, 9.815, 6.898], [6.281, 4.722, 5.767], [6.855, 5.044, 7.256], [4.933, 3.802, 5.839], [8.547, 2.899, 7.175], [9.44, 5.187, 6.102], [0.447, 2.175, 7.768], [0.943, 2.064, 6.198], [4.836, 10.209, 6.796], [1.332, 1.808, 11.338], [7.823, 2.513, 10.726], [0.629, 5.325, 20.203], [0.452, 8.858, 17.827], [0.647, 6.46, 23.931], [0.642, 8.902, 23.993], [9.397, 2.514, 23.57], [2.393, 6.509, 21.972], [4.143, 6.459, 23.929], [2.394, 1.262, 21.988], [2.393, 7.755, 23.561], [4.174, 9.281, 18.739], [1.859, 2.637, 18.367], [9.394, 9.234, 22.179], [4.132, 7.872, 20.167], [5.896, 2.514, 23.57], [4.19, 0.1, 20.386], [5.944, 1.489, 19.855], [6.068, 5.235, 18.351], [2.391, 6.682, 19.757], [5.891, 6.513, 21.972], [2.686, 0.209, 18.399], [0.646, 5.096, 22.454], [2.394, 3.98, 22.173], [7.645, 8.902, 23.994], [0.645, 3.658, 23.989], [7.626, 2.59, 20.285], [9.394, 7.758, 23.563], [4.231, 2.602, 19.833], [1.933, 9.274, 13.62], [7.607, 7.864, 20.007], [9.328, 10.397, 18.337], [2.425, 5.358, 18.205], [9.346, 6.734, 19.761], [4.144, 10.348, 22.47], [4.023, 2.716, 16.59], [9.397, 6.51, 21.976], [0.616, 4.273, 18.115], [7.646, 10.35, 22.473], [5.896, 3.984, 22.175], [7.646, 1.216, 23.947], [2.395, 2.512, 23.571], [0.644, 10.348, 22.471], [9.398, 3.98, 22.171], [7.648, 5.096, 22.452], [0.648, 1.215, 23.947], [4.142, 8.9, 23.991], [9.318, 1.245, 19.823], [4.146, 1.214, 23.946], [4.0, 0.078, 16.083], [4.135, 5.381, 20.266], [9.24, 5.349, 18.227], [9.594, 2.87, 18.669], [5.896, 9.238, 22.183], [7.648, 3.659, 23.985], [5.895, 1.266, 21.988], [5.894, 7.756, 23.561], [1.107, 5.79, 13.518], [7.551, 9.269, 18.474], [7.588, 0.035, 20.246], [4.144, 5.096, 22.454], [2.393, 9.235, 22.18], [7.672, 5.341, 20.359], [9.395, 1.261, 21.99], [5.814, 0.132, 18.332], [7.643, 6.462, 23.925], [0.662, 0.565, 20.34], [2.512, 1.434, 19.906], [0.559, 7.862, 19.696], [7.185, 10.04, 16.14], [4.144, 3.657, 23.987], [7.742, 3.986, 18.835], [2.526, 1.312, 16.6], [5.853, 6.67, 19.809], [2.856, 7.699, 15.482], [2.59, 8.132, 18.154], [2.746, 3.965, 12.983], [6.404, 2.628, 18.045], [1.074, 10.234, 16.448], [0.45, 10.454, 14.507], [1.458, 1.837, 14.951], [0.454, 4.352, 16.194], [5.723, 1.316, 16.339], [0.664, 7.525, 16.452], [4.221, 4.067, 18.306], [9.033, 7.933, 17.94], [6.356, 6.325, 12.067], [5.786, 8.071, 18.203], [8.852, 3.6, 14.094], [3.017, 9.867, 12.066], [0.581, 3.618, 14.126], [4.36, 2.59, 12.794], [9.241, 6.39, 15.605]]}, "structure_after_r2SCAN": {"cell_angstrom": [10.5, 10.5, 29.0], "elements": "O Si O Si O O Si Si O Si O Si O O O O Si O O O O Si Si O O O Si O O O O O Si O O O O Si O O O O Si O O Si Si Si O O O Si O O Si O O O O O O Si Si O O O O O Si Si Si Si O Hf O O Hf O O O Hf Hf O O O Hf O Hf O Hf O O Hf O O O O Hf O O O O O Hf Hf O O Hf Hf O O Hf Hf O Hf O O Hf O O O O O O O O Hf O Hf O Hf O O O O O O Hf O O O Hf Hf Hf Ba O O O O Yb O O Yb O Yb O O O O Yb Yb Yb Ba", "tags": "0011100001111100010101111001100101010111011010111111001101100000000000111122222221121211112122221211111121212222222221211112222111221212111121111111111111111111111", "positions_angstrom": [[10.264, 2.8, 5.283], [2.263, 7.018, 6.827], [3.769, 6.363, 12.876], [8.13, 10.131, 14.638], [4.228, 7.445, 10.535], [3.798, 2.827, 8.072], [10.419, 5.594, 7.323], [8.931, 3.667, 5.792], [3.517, 6.931, 5.824], [4.909, 7.085, 11.99], [4.187, 0.817, 9.786], [3.647, 2.426, 9.669], [7.573, 4.077, 11.039], [6.305, 9.848, 10.694], [2.628, 7.058, 8.408], [5.298, 7.05, 7.648], [6.586, 6.3, 8.24], [9.429, 9.221, 14.587], [7.691, 7.498, 8.305], [8.617, 6.47, 10.47], [1.378, 5.684, 6.644], [7.916, 2.445, 13.633], [6.034, 9.906, 12.321], [9.136, 2.414, 9.736], [0.821, 0.241, 10.843], [4.754, 1.205, 6.131], [3.985, 2.627, 6.468], [6.685, 1.764, 9.707], [0.201, 2.523, 12.108], [5.816, 10.239, 8.102], [1.142, 0.468, 5.913], [5.057, 8.574, 12.626], [9.658, 3.0, 8.353], [2.583, 1.369, 12.24], [2.437, 2.69, 5.92], [6.347, 2.481, 14.122], [10.167, 6.987, 8.099], [7.266, 5.626, 10.873], [4.457, 3.185, 10.823], [4.951, 0.545, 12.538], [7.506, 3.908, 5.006], [1.879, 8.519, 10.387], [5.777, 0.427, 9.575], [3.308, 9.922, 7.223], [7.832, 1.815, 12.083], [5.055, 7.336, 6.061], [0.67, 9.517, 9.813], [9.052, 7.446, 9.214], [6.226, 5.7, 9.653], [8.704, 1.176, 14.391], [9.714, 8.79, 9.848], [2.352, 5.526, 12.479], [1.452, 8.335, 6.319], [1.031, 9.946, 8.32], [2.712, 7.134, 9.997], [2.037, 2.439, 9.968], [5.306, 8.948, 5.837], [2.178, 5.885, 10.853], [7.268, 9.751, 13.284], [5.923, 6.235, 5.195], [10.247, 4.506, 8.505], [1.723, 9.815, 6.898], [6.281, 4.722, 5.767], [6.855, 5.044, 7.256], [4.933, 3.802, 5.839], [8.547, 2.899, 7.175], [9.44, 5.187, 6.102], [0.447, 2.175, 7.768], [0.943, 2.064, 6.198], [4.836, 10.209, 6.796], [1.324, 1.804, 11.293], [7.794, 2.512, 10.651], [0.684, 5.512, 19.822], [0.461, 9.042, 17.517], [0.69, 6.674, 23.539], [0.684, 9.116, 23.601], [9.439, 2.728, 23.178], [2.435, 6.723, 21.58], [4.185, 6.673, 23.538], [2.436, 1.476, 21.596], [2.435, 7.969, 23.17], [4.232, 9.46, 18.46], [1.929, 2.864, 18.033], [9.436, 9.448, 21.788], [4.178, 8.045, 19.845], [5.938, 2.728, 23.178], [4.23, 0.298, 20.038], [5.991, 1.696, 19.505], [6.11, 5.428, 17.992], [2.429, 6.885, 19.402], [5.933, 6.727, 21.58], [2.884, 0.467, 18.003], [0.689, 5.31, 22.062], [2.436, 4.194, 21.781], [7.687, 9.116, 23.603], [0.687, 3.872, 23.597], [7.674, 2.786, 19.912], [9.436, 7.972, 23.171], [4.284, 2.788, 19.469], [1.981, 9.306, 13.413], [7.627, 8.055, 19.659], [9.366, 10.58, 17.984], [2.475, 5.586, 17.829], [9.353, 6.934, 19.404], [4.186, 10.562, 22.079], [4.068, 2.943, 16.201], [9.439, 6.724, 21.584], [0.657, 4.481, 17.828], [7.688, 10.564, 22.081], [5.938, 4.198, 21.783], [7.688, 1.43, 23.556], [2.437, 2.726, 23.179], [0.686, 10.562, 22.079], [9.44, 4.194, 21.779], [7.69, 5.31, 22.06], [0.69, 1.429, 23.555], [4.185, 9.114, 23.599], [9.37, 1.432, 19.456], [4.188, 1.428, 23.554], [4.029, 0.385, 15.54], [4.172, 5.569, 19.883], [9.272, 5.534, 17.894], [9.658, 3.067, 18.346], [5.938, 9.452, 21.791], [7.69, 3.873, 23.593], [5.937, 1.48, 21.596], [5.936, 7.97, 23.17], [1.064, 5.907, 13.329], [7.583, 9.46, 18.139], [7.631, 0.243, 19.871], [4.186, 5.31, 22.062], [2.436, 9.449, 21.788], [7.708, 5.537, 19.98], [9.438, 1.475, 21.598], [5.826, 0.324, 18.002], [7.685, 6.676, 23.534], [0.724, 0.747, 19.923], [2.578, 1.632, 19.534], [0.575, 8.031, 19.349], [7.225, 10.124, 15.956], [4.186, 3.871, 23.595], [7.788, 4.174, 18.482], [2.582, 1.525, 16.269], [5.891, 6.854, 19.448], [2.904, 7.811, 15.318], [2.607, 8.395, 17.888], [2.681, 4.008, 12.88], [6.431, 2.832, 17.701], [1.185, 10.38, 16.156], [0.552, 10.614, 14.218], [1.431, 2.027, 14.713], [0.424, 4.541, 15.921], [5.746, 1.494, 16.086], [0.704, 7.648, 16.228], [4.253, 4.266, 17.965], [9.046, 8.124, 17.617], [6.359, 6.335, 12.046], [5.809, 8.261, 17.868], [8.787, 3.759, 13.866], [3.112, 9.887, 11.918], [0.507, 3.769, 13.942], [4.289, 2.587, 12.867], [9.269, 6.576, 15.341]]}, "run_times": ["melt and quench of 2 cells with the learned potential PET-MAD, 64 runs (163 atoms): 3,443 to 9,035 s each on 4 vCPUs (AMD EPYC, Intel Xeon).", "r²SCAN relaxation in VASP, 128 runs (163 atoms): 1,469 to 5,126 s each on 16 vCPUs (AMD EPYC, Intel Xeon).", "HSE06 single point in VASP, 4 runs (163 atoms): 1,320 to 2,649 s each on 16 vCPUs (AMD EPYC, Intel Xeon)."]}